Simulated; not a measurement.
{"formula": "Ca3ScAl8", "space_group": "R3m", "property": "surface energy and work function", "of": {"face": "(1 0 -1 1)", "terminations": ["half a plane of Al, with Ca at 0.89 Å, 3 Al at 1.19 Å, Ca at 1.48 Å, Al at 2.37 Å and Sc at 3.26 Å beneath it as cut", "half a plane of Al, with Ca at 0.89 Å, 3 Al at 1.19 Å and Sc at 1.49 Å beneath it as cut"]}, "method": {"name": "r²SCAN on a slab", "program": "dft", "known_error": "In our r²SCAN tests, work functions were 0.2 eV too low on average and up to 0.7 (37 faces of 16 crystals), and five elements' mean surface energies within 21% of measurement; compounds' are untested."}, "notes": ["The surface stress is rough: in our test on one face of a metal, it went from 0.8 to 1.9 N/m with the mesh and the thickness.", "The cut leaves half of one plane on each side, and a face that ends in a whole plane can have very different values.", "The cut breaks 22.4 Ca–Al (3.24 to 3.33 Å), 13.6 Al–Al (2.74 to 2.80 Å), 6.8 Sc–Al (3.24 to 3.26 Å), 3.9 Ca–Ca (3.41 Å) and 1.9 Ca–Sc (3.40 Å) bonds per nm², for the two new faces together.", "The slab's two sides differ, so its energy and stress are their means, and any pair of numbers is in the order of the terminations.", "The slab is bare and stoichiometric. A learned potential (PET-OMat) chose its cut and starting positions, from which r²SCAN relaxed it, with its middle held. A reconstruction may have been missed, and no other thickness was tried."], "structure": {"cell": {"a": 5.566, "c": 27.252}, "sites": [["Ca", "3a", 0, 0, 0], ["Ca", "3a", 0, 0, 0.1253], ["Ca", "3a", 0, 0, 0.5008], ["Sc", "3a", 0, 0, 0.6256], ["Al", "3a", 0, 0, 0.3127], ["Al", "3a", 0, 0, 0.8128], ["Al", "9b", 0.1661, 0.8339, 0.8982], ["Al", "9b", 0.168, 0.832, 0.3941]], "relaxed_in": "r²SCAN", "starting_structure": "a calculated one from the Alexandria database", "slab": {"atoms": 72, "thickness_A": 14.2, "surface_cell": {"a": 9.64, "b": 11.13, "gamma": 73.2}}}, "values": {"mean_surface_energy_J_per_m2": 1.04, "work_function_eV": [3.38, 3.46], "mean_tensile_surface_stress_averaged_over_directions_N_per_m": 1.0, "outer_atoms_move_out_from_slab_middle_A": [{"Al": -0.34}, {"Al": -0.3}]}, "ground_state": {"method": "r²SCAN", "program": "dft", "energy_above_hull_meV_per_atom": 27, "magnetic_order": "none"}, "notes_on_the_results": {"notes": ["Another cut of this face gives 1.04 J/m², as the mean of its two sides."]}, "run_times": {"this_property": ["The learned potential PET-OMat, first guess at the structure, which DFT may not use (12 atoms): 9 s on 4 vCPUs (Intel Xeon).", "The learned potential PET-OMat, screening and relaxations of candidate slabs, 3 runs (at most 112 atoms): from 49 s (1 face) to 6.1 min (12 faces) on 16 vCPUs, summing to 8.5 min.", "r²SCAN relaxation in a fixed cell, 6 runs (cell with vacuum): from 10 s (24 atoms, 49 k-points, 5 steps) to 2.3 min (48 atoms, 28 k-points, 5 steps) on 16 vCPUs, summing to 6.6 min.", "r²SCAN single point, 11 runs: from 21 s (24 atoms, 100 k-points, cell with vacuum) to 82 s (36 atoms, 60 k-points, cell with vacuum) on 16 vCPUs, summing to 9.3 min.", "Together these used 6.5 vCPU-hours.", "These runs were for 6 cuts of its faces together."]}}